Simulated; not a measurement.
{"formula": "LiIn3As2Se2", "space_group": "P-4m2", "property": "relaxed structure and formation energy", "method": {"name": "r²SCAN+rVV10", "program": "dft"}, "notes": ["A learned potential took the relaxation's first steps, and DFT finished it. No distortion of lower symmetry was looked for, except any that an order of spins or orbitals brings, so the crystal may be unstable against one.", "The hull is built from a list of measured and predicted phases of these elements, in the same method. Most of those were relaxed by a learned potential and then loosely by DFT, which in a few left the potential's cell as it was.", "A label such as In1 counts that element's sites, in the structure's order.", "The formation energy is relative to bcc Li, fcc In, grey As and trigonal Se.", "Our list of phases has no other structure of this formula, so none was compared."], "caution": "Some of these results are doubtful; see the notes after them.", "structure": {"cell": {"a": 4.246, "c": 11.955}, "sites": [["Li", "1a", 0, 0, 0], ["In", "1d", 0, 0, 0.5], ["In", "2f", 0.5, 0.5, 0.2432], ["As", "2g", 0, 0.5, 0.3714], ["Se", "2g", 0, 0.5, 0.8851]], "relaxed_in": "r²SCAN+rVV10", "before_relaxation": {"source": "a calculated one, made by putting other elements into a structure from the Materials Project or the Crystallography Open Database and relaxing it with the learned potential PET-OMat", "space_group": "P-4m2", "cell": {"a": 4.336, "c": 12.06}, "sites": [["Li", "1a", 0, 0, 0], ["In", "1d", 0, 0, 0.5], ["In", "2f", 0.5, 0.5, 0.2426], ["As", "2g", 0, 0.5, 0.3713], ["Se", "2g", 0, 0.5, 0.8853]]}}, "values": {"formation_energy_eV_per_atom": -0.687, "energy_above_hull_meV_per_atom": 6, "cohesive_energy_eV_per_atom": 3.32, "band_gap_eV": 0.79, "gap_is_direct": true, "least_direct_gap_eV": 0.79, "density_g_per_cm3": 5.08, "volume_Å3_per_atom": 26.94, "magnetic_order": "none", "dimensions_of_bonding": 3, "is_polar": false, "nearest_neighbours_Å": {"Li–Se": 2.53, "In–As": 2.62}, "neighbours": {"Li": "4 Se at 2.53 Å [LiSe₄ tetrahedron, angles 107 to 114°]", "In1": "4 As at 2.62 Å [InAs₄ tetrahedron]", "In2": "2 As at 2.62 Å and 2 Se at 2.62 Å [InAs₂Se₂ tetrahedron]", "As": "4 In at 2.62 Å", "Se": "2 Li at 2.53 Å and 2 In at 2.62 Å"}, "lowest_mixture_of_other_formulas": [{"formula": "InAs", "space_group": "F-43m", "share_of_atoms": 0.5, "formation_energy_eV_per_atom": -0.36, "structure_is_from": "the Materials Project"}, {"formula": "LiInSe2", "space_group": "I-42d", "share_of_atoms": 0.5, "formation_energy_eV_per_atom": -1.027, "structure_is_from": "the Materials Project"}], "energy_above_that_mixture_meV_per_atom": 6}, "notes_on_the_results": {"notes": ["Through its 4 Se, Li shares corners with 4 Li (Li–Se–Li 114°) and 8 In. Through its 4 As, In1 shares corners with 12 In (In–As–In 108 to 110°). Through its 2 As and 2 Se, In2 shares corners with 4 Li and 8 In (In–As/Se–In 108 to 110°).", "No moments survive from a start with parallel spins.", "The band gap is direct, at Γ.", "At its size, the gap in r²SCAN+rVV10 is typically 20 to 40% too narrow, by our tests, and can be under half the real one."], "on_the_method": {"known_error": "On compounds with a large volume per atom in our tests, it missed measured formation enthalpies by 0.06 eV per atom and volumes by 1.7% on average. Its competing phases and elements may have used any of our builds. Put on one zero, their energies agreed within 0.13 meV per atom in nine of ten, but about one magnetic run in fifty ended in another state."}}, "run_times": {"relaxation_and_ground_state": ["r²SCAN+rVV10 single point, 2 runs (8 atoms): 17 s (196 k-points) and 23 s (50 k-points, spin-polarised) on 4 vCPUs (Intel Xeon).", "r²SCAN+rVV10 relaxation (8 atoms, 100 k-points, 5 steps): 28 s on 4 vCPUs (Intel Xeon).", "r²SCAN+rVV10 single point with band energies, 2 runs (8 atoms, 100 k-points): 12 s (bands at 3 k-points) and 27 s (bands at 78 k-points) on 4 vCPUs (Intel Xeon).", "Together these used 7.1 vCPU-minutes."]}}